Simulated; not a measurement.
{"formula": "Cu2PuBr6", "space_group": "P2_1/c", "property": "magnetic ground state among collinear orders", "method": {"name": "r²SCAN+U+rVV10 (U = 3 eV on Cu)", "program": "dft", "known_error": "It can choose the wrong order, or give one to a crystal that really has none, and on three antiferromagnets of divalent Cu in our tests, r²SCAN with a U made the strongest coupling 1.3 to 1.9 times the measured one."}, "notes": ["The moments are spins alone, and a site's is that within a sphere whose radius is about 0.4 of its atom's shortest bond.", "A label such as Br1 counts that element's sites, in the structure's order.", "The values with spin–orbit coupling rest on a further run, with no atom moved and the spins started along c. All the others leave it out. A small change in an actinide's spin doesn't show that the coupling matters little.", "A partly filled 5f shell has several states in r²SCAN, and a calculation can end in one that is up to 0.1 eV per atom above the lowest, with another gap and another ranking of the magnetic orders.", "The moments on plutonium are the spins alone, without the orbital moment, which opposes the spin and is usually as large or larger. The real moments on plutonium, and their order, may be quite different, or they may vanish. With five 5f electrons plutonium's real moment is about 1 μB at most, and with six it is zero, so a larger spin here doesn't mean a larger real moment.", "r²SCAN puts the filled 5f levels of plutonium too high and the empty ones too low, so the real gap may be much wider than r²SCAN's, as it was by 1.5 to 2 eV in our tests of three dioxides."], "caution": "Some of these results are doubtful; see the notes after them.", "values": {"magnetic_order": "ferromagnetic", "kind_of_order_is_decided_in_this_method": false, "net_moment_μB_per_formula_unit": 4.0, "magnetisation_T": 0.18, "site_moments_μB": {"Cu": -0.05, "Pu": 4.14, "Br1": -0.04, "Br2": -0.04, "Br3": -0.03}, "with_spin_orbit": {"sizes_of_spin_moments_μB": {"Pu": 3.91}, "net_spin_moment_μB_per_formula_unit": 3.87}, "without_it_on_the_same_k_points": {"sizes_of_spin_moments_μB": {"Pu": 4.14}, "net_spin_moment_μB_per_formula_unit": 4.0}, "list_of_orders": [{"order": "spins opposed in none of the Pu–Pu pairs at 6.43 Å, all at 6.73 Å and half at 7.39 Å", "energy_meV_per_magnetic_atom": -0.3}, {"order": "spins opposed in none of the Pu–Pu pairs at 6.43 Å, none at 6.73 Å and half at 7.39 Å", "energy_meV_per_magnetic_atom": 0.0}, {"order": "parallel spins", "energy_meV_per_magnetic_atom": 0}, {"order": "spins opposed in none of the Pu–Pu pairs at 6.43 Å, none at 6.73 Å and all at 7.39 Å", "energy_meV_per_magnetic_atom": 0.8}, {"order": "spins opposed in all of the Pu–Pu pairs at 6.43 Å, all at 6.73 Å and half at 7.39 Å", "energy_meV_per_magnetic_atom": 1.4}]}, "structure": {"cell": {"a": 6.433, "b": 6.732, "c": 13.167, "beta": 117.53}, "sites": [["Cu", "4e", 0.5493, 0.1541, 0.1548], ["Pu", "2a", 0, 0, 0], ["Br", "4e", 0.0644, 0.6786, 0.3274], ["Br", "4e", 0.2492, 0.1672, 0.4995], ["Br", "4e", 0.4162, 0.6813, 0.6627]], "relaxed_in": "r²SCAN+U+rVV10 (U = 3 eV on Cu)", "starting_structure": "a calculated one from the Alexandria database"}, "ground_state": {"method": "r²SCAN+U+rVV10", "program": "dft", "energy_above_hull_meV_per_atom": 6}, "notes_on_the_results": {"notes": ["By their coarse meshes of k-points, the list's energies can be several meV off.", "The crystal's relaxation moved far from the starting structure.", "The crystal's strongest bonds, judged by their lengths, formed chains before its relaxation, and now form a three-dimensional network.", "The magnetic order is undecided, since the lowest states are too close to rank with confidence. One of them has opposed spins and no net moment, and the values are for another.", "This is the lowest state found from 13 collinear starts. The list's distances and energies, per Pu, are from rougher runs with fewer k-points, on the structure relaxed from parallel spins. With the full k-points, and relaxed only where that promised a gain, the best other state lies 0.1 meV per Pu higher. The gap depends on the order: in r²SCAN+U+rVV10 and on the same k-points, another state, with opposed spins and no net moment, has a gap that is 0.08 eV wider. The list leaves out further states, from +1.5 up."]}}